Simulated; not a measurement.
{"formula": "Na2ZnBr4", "space_group": "Pnma", "property": "spin–orbit splittings at the band edges", "method": {"name": "r²SCAN with spin–orbit coupling", "program": "dft", "known_error": "In our tests on 11 semiconductors with no atom heavier than tellurium, r²SCAN's split-off energies were typically 5% under the measured ones (in Carrier and Wei, arXiv:cond-mat/0403409), while its gaps are usually too narrow, and its spin splittings have had only one test against measurement (Sakano et al., arXiv:1205.3005)."}, "notes": ["The bands, and so the gap, were made self-consistent with spin–orbit coupling, with no atom moved.", "The crystal has an inversion, which with time reversal keeps every level twofold, so no band's spins are split.", "The remaining notes are on the crystal's structure and ground state.", "The gap of a halide in r²SCAN+rVV10 is typically 25 to 35% too narrow, by our tests."], "caution": "Some of these results are doubtful; see the notes after them.", "values": {"r²SCAN_gap_without_the_coupling_eV": 4.51, "r²SCAN_gap_with_the_coupling_eV": 4.36, "valence_top_at": "Γ", "conduction_bottom_at": "Γ", "valence_spin_splitting_meV": 0, "valence_spin_splitting_coefficient_α_eV_Å": 0, "conduction_spin_splitting_meV": 0, "conduction_spin_splitting_coefficient_α_eV_Å": 0}, "structure": {"cell": {"a": 14.264, "b": 8.386, "c": 6.713}, "sites": [["Na", "4a", 0, 0, 0], ["Na", "4c", 0.2323, 0.25, 0.4897], ["Zn", "4c", 0.4101, 0.25, 0.9033], ["Br", "4c", 0.0671, 0.25, 0.7378], ["Br", "4c", 0.4094, 0.25, 0.258], ["Br", "8d", 0.1671, 0.5216, 0.254]], "relaxed_in": "r²SCAN+rVV10", "starting_structure": "a measured one from the Crystallography Open Database"}, "ground_state": {"method": "r²SCAN+rVV10", "program": "dft", "energy_above_hull_meV_per_atom": 0, "magnetic_order": "none"}, "notes_on_the_results": {"notes": ["Without the coupling, the valence edge at Γ has three levels within 61 meV. With it, the second pair of levels there lies 39 meV lower than the first, and the third 206 meV lower. The closest fit to one threefold level has a split-off energy of 182 meV. That doesn't count as a value, since without the coupling another level lies only 105 meV beyond them, and may be among those pairs.", "Without the coupling, the conduction edge isn't a threefold level that lies clear of the other bands, so it gets no split-off energy.", "The remaining notes are on the crystal's structure and ground state.", "Learned potentials relaxed some other structures of this formula and put them higher, and DFT didn't calculate them, so one may still be lower."]}, "run_times": {"this_property": ["r²SCAN single point, 2 runs (28 atoms): 16 s (12 k-points) and 25 s (48 k-points) on 4 vCPUs (Intel Xeon 6975P-C).", "r²SCAN single point with band energies, 2 runs (28 atoms, 12 k-points): 6 s (bands at 7 k-points) and 65 s (bands at 72 k-points) on 16 vCPUs (AMD EPYC).", "r²SCAN+SOC single point with band energies (28 atoms, 12 k-points, with a search for the band edges over many further k-points): 33 s on 16 vCPUs (AMD EPYC).", "Together these used 30 vCPU-minutes."]}}